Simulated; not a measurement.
{"formula": "Ni8Pt3Ga", "space_group": "Cm", "property": "relaxed structure and formation energy", "method": {"name": "r²SCAN", "program": "dft", "known_error": "On magnetic metals in our tests, it missed measured formation enthalpies by 0.08 eV per atom and volumes by 2% on average. Its competing phases and elements may have used any of our builds. Put on one zero, their energies agreed within 0.13 meV per atom in nine of ten, but about one magnetic run in fifty ended in another state."}, "notes": ["A learned potential took the relaxation's first steps, and DFT finished it. No distortion of lower symmetry was looked for, except any that an order of spins or orbitals brings, so the crystal may be unstable against one.", "The values with spin–orbit coupling rest on a further run, with no atom moved and the spins started along c. All the others leave it out.", "The hull is built from a list of measured and predicted phases of these elements, in the same method. Most of those were relaxed by a learned potential and then loosely by DFT, which in a few left the potential's cell as it was.", "In our tests the cohesive energies of 22 transition metals missed by 0.4 eV per atom on average, and a compound carries its elements' errors in proportion.", "The states at the Fermi level are averaged over about 0.1 eV.", "A label such as Ni1 counts that element's sites, in the structure's order.", "The formation energy is relative to ferromagnetic fcc Ni, fcc Pt and α-Ga.", "Our list of phases has no other structure of this formula, so none was compared.", "r²SCAN can give a metal moments that are too large, or that the real one lacks, and can choose the wrong order."], "values": {"formation_energy_eV_per_atom": -0.123, "energy_above_hull_meV_per_atom": 67, "cohesive_energy_eV_per_atom": 4.88, "band_gap_eV": 0.0, "states_at_fermi_level_per_eV_per_atom": 0.82, "unenhanced_sommerfeld_coefficient_mJ_per_K2_per_mol_of_atoms": 1.94, "density_g_per_cm3": 12.8, "volume_Å3_per_atom": 12.15, "magnetic_order": "ferromagnetic", "kind_of_order_is_decided_in_this_method": true, "net_moment_μB_per_formula_unit": 6.4, "formation_energy_with_spin_orbit_eV_per_atom": -0.119, "band_gap_with_spin_orbit_eV": 0.0, "states_at_fermi_level_with_spin_orbit_per_eV_per_atom": 0.86, "dimensions_of_bonding": 3, "is_polar": true, "nearest_neighbours_Å": {"Ni–Ni": 2.44, "Ni–Ga": 2.5, "Ni–Pt": 2.52}, "neighbours": {"Ni1 and Ni4": "10 Ni at 2.44 to 2.69 Å and 2 Pt at 2.55 to 2.57 Å [cuboctahedron]", "Ni2": "5 Ni (1 at 2.55, 2 at 2.57 and 2 at 2.67 Å), 6 Pt (2 at 2.57, 2 at 2.63 and 2 at 2.67 Å) and 1 Ga at 2.59 Å [cuboctahedron]", "Ni3": "5 Pt (1 at 2.52, 2 at 2.57 and 2 at 2.61 Å), 5 Ni (1 at 2.55, 2 at 2.62 and 2 at 2.67 Å) and 2 Ga at 2.68 Å [cuboctahedron]", "Ni5": "8 Ni at 2.46 to 2.67 Å, 2 Ga at 2.53 Å and 2 Pt at 2.62 Å [cuboctahedron]", "Ni6": "9 Ni at 2.45 to 2.67 Å, 2 Ga at 2.50 Å and 1 Pt at 2.59 Å [cuboctahedron]", "Ni7": "9 Ni at 2.44 to 2.67 Å and 3 Pt (1 at 2.56 and 2 at 2.59 Å) [cuboctahedron]", "Ni8": "8 Ni at 2.46 to 2.69 Å and 4 Pt (2 at 2.59 and 2 at 2.67 Å) [cuboctahedron]", "Pt1": "7 Ni at 2.52 to 2.67 Å, 2 Ga at 2.59 Å and 3 Pt (2 at 2.67 and 1 at 2.71 Å) [cuboctahedron]", "Pt2": "9 Ni at 2.55 to 2.67 Å and 3 Pt (2 at 2.67 and 1 at 2.71 Å) [cuboctahedron]", "Pt3": "9 Ni at 2.57 to 2.62 Å, 1 Ga at 2.59 Å and 2 Pt at 2.67 Å [cuboctahedron]", "Ga": "7 Ni at 2.50 to 2.68 Å, 3 Pt at 2.59 Å and 2 Ga at 2.67 Å [cuboctahedron]"}, "lowest_mixture_of_other_formulas": [{"formula": "Ni3Pt", "space_group": "Pm-3m", "share_of_atoms": 0.667, "formation_energy_eV_per_atom": -0.09, "structure_is_from": "the Materials Project"}, {"formula": "Ni2PtGa", "space_group": "P4/mmm", "share_of_atoms": 0.333, "formation_energy_eV_per_atom": -0.391, "structure_is_from": "the Materials Project"}], "energy_above_that_mixture_meV_per_atom": 67}, "structure": {"cell": {"a": 13.402, "b": 2.669, "c": 8.734, "beta": 110.98}, "sites": [["Ni", "2a", 0, 0, 0], ["Ni", "2a", -0.0001, 0, 0.5134], ["Ni", "2a", 0.1609, 0, 0.4226], ["Ni", "2a", 0.1652, 0, 0.9333], ["Ni", "2a", 0.3392, 0, 0.8539], ["Ni", "2a", 0.4985, 0, 0.764], ["Ni", "2a", 0.6604, 0, 0.1641], ["Ni", "2a", 0.8248, 0, 0.0817], ["Pt", "2a", 0.3258, 0, 0.3467], ["Pt", "2a", 0.4953, 0, 0.2465], ["Pt", "2a", 0.6667, 0, 0.6831], ["Ga", "2a", 0.8367, 0, 0.6069]], "relaxed_in": "r²SCAN", "before_relaxation": {"source": "a calculated one from the Alexandria database", "space_group": "Cm", "cell": {"a": 13.579, "b": 2.7, "c": 8.77, "beta": 111.51}, "sites": [["Ni", "2a", 0, 0, 0], ["Ni", "2a", 0.0003, 0, 0.5144], ["Ni", "2a", 0.1621, 0, 0.4241], ["Ni", "2a", 0.1649, 0, 0.9359], ["Ni", "2a", 0.3398, 0, 0.8557], ["Ni", "2a", 0.4995, 0, 0.7634], ["Ni", "2a", 0.66, 0, 0.1689], ["Ni", "2a", 0.8243, 0, 0.0829], ["Pt", "2a", 0.3265, 0, 0.347], ["Pt", "2a", 0.4953, 0, 0.2486], ["Pt", "2a", 0.6679, 0, 0.6852], ["Ga", "2a", 0.8375, 0, 0.6092]]}}, "run_times": {"relaxation_and_ground_state": ["The learned potential PET-OMat, first guess at the structure, which DFT may not use (12 atoms): 8 s on 4 vCPUs (Intel Xeon).", "r²SCAN single point, 2 runs (12 atoms): 56 s (240 k-points, light settings) and 92 s (60 k-points, spin-polarised) on 4 vCPUs (Intel Xeon).", "r²SCAN single point, 13 runs (12 atoms): from 13 s (240 k-points, spin-polarised, light settings) to 61 s (756 k-points, spin-polarised) on 16 vCPUs, summing to 6.1 min.", "r²SCAN relaxation, 2 runs (12 atoms, 300 k-points): 18 s (6 steps) and 37 s (spin-polarised, 5 steps) on 16 vCPUs (AMD EPYC).", "r²SCAN single point, 3 runs (12 atoms, 240 k-points, spin-polarised, light settings): 5.0 to 8.0 min each on 16 vCPUs (Intel Xeon), summing to 21 min.", "r²SCAN single point with band energies, 2 runs (12 atoms, 756 k-points, spin-polarised): 66 s (bands at 224 k-points) and 79 s (bands at 223 k-points) on 16 vCPUs (AMD EPYC).", "r²SCAN single point with density of states (12 atoms, 144 k-points, 1,152-point k-mesh for the density of states, spin-polarised): 35 s on 16 vCPUs (AMD EPYC).", "r²SCAN+SOC single point with density of states (12 atoms, 144 k-points, 1,152-point k-mesh for the density of states): 1.9 min on 16 vCPUs (AMD EPYC).", "Together these used 8.9 vCPU-hours."]}}